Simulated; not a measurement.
{"fragment": "Si(CH3)2", "formula": "SiC2H6", "face": "Pt(111)", "about": "Part of a network of reactions for the thermal atomic layer deposition of Pt on itself. The slab was cut from the crystal at rev-vdW-DF2's lattice (a = 3.954 Å), and is 6.8 Å thick, with its lowest 50% of atoms held. In rev-vdW-DF2's tests of this slab with Cl, CO and an adatom, a finer k-mesh than the energies' moved an energy of adsorption by up to 0.02 eV (1.5%), a wider cell (where the site was the same) by 0.03 eV (1.7%), and more held layers by 0.04 eV (2.7%), where the percentages are of those energies' mean size.", "method": "Plane-wave PAW DFT. rev-vdW-DF2 made the structures and vibrations, from starts that learned potentials proposed, and r²SCAN+rVV10, optB88-vdW and RPBE are single points on those structures. optB88-vdW is close kin to rev-vdW-DF2, so their agreement shows little, and RPBE has no dispersion, so it binds large fragments too weakly. A star marks what is adsorbed. Each fragment is alone in its cell on a clean face, where a film that grows is crowded and rough. Energies are electronic, with no zero-point energy unless they say so. The slab is Pt76, with its lowest 38 atoms held, in a cell of 1.29 nm² by 25 Å, with a dipole correction. Its k-mesh is 2×2 shifted for structures and 3×3 shifted for energies, which are extrapolated from a Gaussian smearing of 0.2 eV. Each energy had a search for lower electronic states. rev-vdW-DF2's also tested for a magnet, and the other methods have spin only where it found one. Free molecules and solids were relaxed in rev-vdW-DF2 too, in cells and meshes of their own, and each method has one cutoff for them and the slab. Atoms count as bonded within 1.22 times the sum of their covalent radii plus 0.1 Å, and hollows of different stacking aren't told apart. Wavenumbers are with the slab held still, so by the reduced mass the stretch of a bond to one of its atoms is too low, by up to about half where that atom is much the lighter.", "search": "The learned potential PET-MAD relaxed 112 starts, which were made by docking it at random sites. It then tried 64 changes to the lowest. Another learned potential relaxed 144 more starts. DFT relaxed 2 of the proposed structures.", "known_errors": ["Against 9 binding energies of H, O and small molecules on Ru, Rh and Ir, derived from measurements, the mean absolute error was 0.33 eV (29% of the mean size) in rev-vdW-DF2, 0.49 (43%) in r²SCAN+rVV10, 0.33 (29%) in optB88-vdW and 0.29 (25%) in RPBE. In rev-vdW-DF2, all of them were too strong. RPBE's error is mostly that of NH₃ and two alkanes, which it binds too weakly or not at all. In rev-vdW-DF2, 7 differences between them of over 0.2 eV (0.61 on average) were 25% off, and 100% had the right sign. So rev-vdW-DF2 missed our pass mark (0.2 eV and 25%, with differences under 50% off and 85% right in sign). Trends between faces are barely tested. No measured case had a halogen, a precursor or a large ligand, or was on Mo or a compound.", "A random 75 early fragments were searched again, about three times as hard and from another seed. In rev-vdW-DF2 that found a state over 0.1 eV lower (3% of a mean formation energy) in 6 of them, by at most 0.8 eV. The larger ones among them had had about 50 to 65 starts on PET-MAD, where later ones have 112."], "first_starts_that_became_something_else_on_PET-MAD": {"SiCH3* + CH3*": 1}, "formation_energy_eV": {"reaction": "2 CH4(g) + SiH4(g) → Si(CH3)2* + 3 H2(g)", "rev-vdW-DF2": -1.69, "r²SCAN+rVV10": -1.91, "optB88-vdW": -1.67, "RPBE": -0.69, "range": "1.22 eV, 82% of their mean size (0.24 eV without RPBE)", "signs": "agree"}, "in_rev-vdW-DF2": {"bonded": "Si to 2 Pt", "bonds_to_the_slab_Å": {"Si5–Pt(s)": [2.35, 2.35]}, "own_bonds_Å": {"C1–H2": 1.1, "C1–H3": 1.1, "C1–H4": 1.1, "C1–Si5": 1.88, "Si5–C6": 1.88, "C6–H7": 1.1, "C6–H8": 1.1, "C6–H9": 1.1}, "bader_charge_e": 1.09, "bader_charges_e": {"C1": -0.72, "H2": 0.03, "H3": 0.03, "H4": 0.03, "Si5": 2.35, "C6": -0.72, "H7": 0.03, "H8": 0.03, "H9": 0.03}, "work_function_eV": {"clean": 5.95, "with_it": 5.29}, "d_band_centre_of_the_bonded_atoms_when_clean_eV": -2.18, "largest_move_of_a_slab_atom_Å": 0.16, "wavenumbers_cm-1": "57 77 95 105 146 159 200 243 314 650 653 685 729 733 829 1215 1226 1367 1372 1379 1390 2912 2913 2989 2992 2997 3001", "structure_Å": "C1 0.00 0.00 3.14; H2 0.95 0.10 2.60; H3 0.06 -0.89 3.79; H4 -0.13 0.89 3.78; Si5 -1.50 -0.17 2.02; C6 -2.99 -0.35 3.15; H7 -2.84 -1.24 3.79; H8 -3.94 -0.45 2.62; H9 -3.04 0.54 3.80; Pt(s) -1.36 -1.59 0.15; Pt(s) -1.69 1.24 0.15"}, "run_times": ["a search for a fragment's poses with the learned potential PET-MAD (85 atoms): 557 s on 16 vCPUs (AMD EPYC).", "relaxations with a learned potential, and not DFT (85 atoms): 23 s on one shared H100.", "rev-vdW-DF2 relaxation of a slab, 3 runs (76 to 85 atoms): 85 to 489 s each on 16 vCPUs (Intel Xeon).", "rev-vdW-DF2 single point on a slab, with a search for lower electronic states, 3 runs (76 to 85 atoms): 26 to 559 s each on 16 vCPUs (AMD EPYC).", "r²SCAN+rVV10 single point on a slab, with a search for lower electronic states, 2 runs (76 to 85 atoms): 201 to 515 s each on 16 vCPUs (AMD EPYC, Intel Xeon).", "optB88-vdW single point on a slab, with a search for lower electronic states, 2 runs (76 to 85 atoms): 106 to 162 s each on 16 vCPUs (AMD EPYC, Intel Xeon).", "RPBE single point on a slab, with a search for lower electronic states, 2 runs (76 to 85 atoms): 88 to 105 s each on 16 vCPUs (Intel Xeon).", "rev-vdW-DF2 force constants of an adsorbate by finite differences in the DFT code, 2 runs (85 atoms): 817 to 1,673 s each on 16 vCPUs (Intel Xeon)."]}